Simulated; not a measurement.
{"film": "amorphous In–Ga oxide (In:Ga = 1:1)", "defect": "one or two trapped holes", "series": "Trapped holes in amorphous In–Ga oxide (In:Ga = 1:1), from site to site", "method": "Plane-wave PAW DFT in our DFT code, at the one k-point (¼, ¼, ¼) and at the film's own fixed lattice. r²SCAN found the structures, with the middle of a smooth cutoff at 330 eV in the searches and then at 540 eV. HSE06, DD-PBE0 and HISS are single points at those structures, at 510 eV. DD-PBE0 has 1/ε∞ = 0.275 of exact exchange, by the film's calculated ε∞, and HISS is a double range-separated hybrid. An even number of electrons was relaxed without spin, and then tested for a lower magnetic state in r²SCAN, but not in the hybrids. \"HSE06, relaxed\" is no single point, but has each structure converged again in HSE06. At each charge DFT relaxed starting structures about the site. Where a first round of those gave a form of the wanted sort, with an even number of electrons, a learned potential proposed more. The lowest form of that sort was taken, which needn't be the lowest in the cell. Where hops were searched, it then settled, step by step, into any lower minimum that it reaches with its charge kept, either over less than 0.2 eV or, if that minimum is no hop away, by a way no higher than its lowest hop. The film wasn't annealed about it. No atom comes or goes, and charge 0 is the perfect film. At +2 two O are bonded, as a peroxide. The first starts lay within about 3.5 Å of the chosen O, and were followed wherever they relaxed to. At +1 one hole is trapped, within 4.2 Å of the chosen O, and may lie on other atoms. A single hole counts as trapped if two atoms have at least 0.45 of its spin in r²SCAN, by Hirshfeld's moments. r²SCAN tends to spread a hole, and to distort the film too little about it. It may find none where a hybrid would, and the hybrids' single points may bind one too weakly. That, or a missed form, would make the correlation energy U too low. So a hole was also relaxed in HSE06 directly, with the metals pushed back from one O near the defect, and the spin set there. It began from r²SCAN's lowest minimum, or from the form with no hole, and r²SCAN's starts may include its result. In \"HSE06, relaxed\", levels and comparisons between sites take the lower of the two forms, unless that hole went over 4.2 Å away. Where it's over 0.1 eV the lower, those comparisons leave out the other methods' values that involve this charge, as a film's means always do. They leave out those values in every method where HSE06's hole didn't stay at the defect, and r²SCAN's lies over 0.2 eV above one that spread or went elsewhere. A formation energy has the Fermi level at the same method's conduction edge and has Kumagai and Oba's correction for a charge's images. A level (q/q′) is the Fermi level at which those charges' lowest forms tie. Unless they say otherwise, levels are counted from the same method's conduction edge in the perfect cell, with its atoms at rest, so a positive one is in the band. The valence edge is that cell's highest filled level, and a level under it means that the holes would rather be in the band. Two charges' forms may lie at different places, and what is calculated from both then includes the energy of that move. The edges are from a 2×2×2 mesh through Γ. Electrons that spread over more than a quarter of the atoms are the band's, and give no value. Atoms' charges and spins, lengths and harmonic wavenumbers are r²SCAN's, the last with all but the defect's own atoms held. A free energy adds the ideal gases, those atoms' modes and an O₂'s spin states, less the chosen O's three modes for each O of the film that those atoms include or replace, and no other change in the film's vibrations or edges. To see whether the glass itself had relaxed, each of r²SCAN's forms was undone and relaxed, which can miss a gain. A form one hop away wasn't, and may include one. It's the end of a hop that was recorded, and others may end lower. In, Ga and Zn count as bonded to O, F or N within 2.65, 2.35 and 2.5 Å, and to Cl within 0.35 more. Two anions are bonded within 2.1 Å, or 2.3 with Cl. A metal's count of O leaves out an added O₂. Its bond to O is broken or made if it passes that length by 0.15 Å on both sides. Coordinates are in Å from the middle of the defect's anions, or from the O that has most of a lone hole, as are a form's distances to the chosen site and to other forms. The film's change leaves out any atom that is added or taken out, with its bonds.", "film's_making": "The film is modelled by 8 cubic, periodic and stoichiometric cells of 180 atoms, with no surface and no hydrogen of their own. A learned potential cooled each from a melt, at 10 K/ps from 1,900 to 700 K, at no pressure. r²SCAN relaxed the cells to zero pressure, though a cube keeps a shear stress of about 1 GPa, and aged them: it put a vacancy (neutral, and +2) or a proton at each O, or a hydride beside each metal atom, relaxed, undid that and relaxed again, and kept any form that was over 0.04 eV lower with no O–O or metal–metal bond. A wider search can still find lower ones. A sputtered or ALD film isn't made so, and its structure may differ.", "known_errors": "At 30 sites of ten such defects in three compositions, r²SCAN's search was repeated with up to twice the starts and other random shakes. Of their 55 forms, 51 kept their energy within 0.05 eV. The other four differed by 0.3 to 0.5 eV (20 to 35% of r²SCAN's mean gap), two each way, so a search can miss a lower form. In cells four times as large, relaxed again in r²SCAN at the lower cutoff and with no new search, 55 formation energies moved by 0.13 eV, and 39 levels by 0.12 (root mean squares; both about 9% of that gap). Those of charged added O, of two holes and of two trapped electrons moved by up to 0.5. One lone hole spread further there. At the same structures, 16 r²SCAN levels differed in VASP by 0.04 eV, and 47 formation energies by 0.08 (root mean squares; 3 and 6% of that gap). From each method's conduction edge, 27 two-electron levels of added O, and of N, F or Cl in an O's place, lay on average 0.60 eV higher in r²SCAN than in the RPA with G₀W₀'s edge, and 0.42 higher in HSE06 (20 and 14% of G₀W₀'s gap). DD-PBE0's and HISS's differed from the RPA's by 2 and 4% of it (root mean squares).", "lab_check": "No energy or level of this defect in an amorphous film was compared with a measurement, so those and their trends with composition are unchecked. We found no sound measured energy of a peroxide of In, Ga or Zn. In crystals, the enthalpies of making Li₂O₂, SrO₂ and BaO₂ from their metals' oxides and O₂ were compared with measured ones, at 298 K and with r²SCAN's harmonic modes. HSE06's were too high by 0.29 eV for each added O (a root mean square; 49% of their size), which misses our bar of 0.2 eV, DD-PBE0's by 49%, HISS's by 41% and r²SCAN's by 27%. HSE06's changes between metals were off by 17% of the measured changes, within our bar of 50%. In crystalline β-Ga₂O₃ a spin resonance is put down to a hole that traps itself on one O, though that is disputed. r²SCAN's search found none there, which is a miss. HSE06's direct relaxation was added after that, and so doesn't count, but traps one, with its level 0.14 eV (3% of the gap) over the valence edge. HSE06's gap of amorphous InGaZnO₄ is 21% under measured ones, and DD-PBE0's and HISS's are 8 to 9% over.", "cell": {"atoms": "In36 Ga36 O108", "side_Å": 13.26, "film's_density_g/cm³": 6.02}, "site": "cell 7, site 107, an O that was chosen for having the largest share of its cell's highest filled level in r²SCAN", "that_O_in_the_perfect_film": {"its_metals_(and_how_many_O_each_has)": "Ga at 1.85 Å (4 O), In at 2.06 Å (6 O), In at 2.16 Å (6 O)", "Bader_charge_e": -1.3, "electron's_potential_energy_over_the_mean_at_O_eV": 0.45, "atoms_within_3.5_Å_of_it_xyz": "O 0.00 0.00 0.00; Ga -0.71 -0.55 -1.61; In -1.07 1.52 0.89; In 1.83 -1.10 0.36; O -2.06 -1.54 -0.69; O 0.36 -2.69 0.25; O 2.05 -0.89 -1.69; O 0.79 2.57 0.89; Ga -1.40 -2.38 0.96; O -0.70 1.01 -2.73; O -1.07 0.69 2.81; O 1.86 -0.64 2.50; Ga 0.18 -0.58 3.33; O -3.22 0.91 0.73; O -0.39 -1.81 -2.96"}, "cell's_gap_eV": {"r²SCAN": 1.74, "HSE06": 2.77, "DD-PBE0": 3.71, "HISS": 3.72, "HSE06, relaxed": 2.83}, "calculated_static_permittivity_in_the_correction": 12.9, "charges": [{"charge": "+2", "starting_structures": "47, of which 1 shared their charge with a band, or had no bond to hold it", "it_is": "a peroxide ion", "bonds": ["O–O at 1.476 Å"], "its_anions": [{"atom": "O", "its_metals_(and_how_many_O_each_has)": "Ga at 1.87 Å (4 O), In at 2.18 Å (6 O)", "Bader_charge_e": -0.75}, {"atom": "O", "its_metals_(and_how_many_O_each_has)": "Ga at 1.93 Å (5 O), In at 2.59 Å (5 O)", "Bader_charge_e": -0.66}], "from_the_chosen_site_Å": 1.6, "film's_change": {"furthest_move": "O by 0.92 Å", "move_over_0.5_Å": "2 O and 1 Ga", "bonds_broken": "1 In–O and 1 Ga–O", "bonds_made": "1 Ga–O"}, "atoms_within_3.5_Å_xyz": "O 0.53 0.51 -0.04; O -0.53 -0.51 0.04; Ga 1.35 0.44 -1.71; Ga 0.05 -1.72 1.43; In 0.14 2.29 1.16; O 1.80 -1.88 0.58; O -1.96 1.73 1.05; O 1.03 -1.14 -2.61; Ga -2.71 0.11 1.49; In -1.13 -2.59 -1.40; O -1.74 -1.22 2.36; O -0.75 -3.18 0.60; O 0.25 1.37 3.03; O 0.88 1.93 -2.65; O 3.15 0.08 -1.34", "its_own_atoms'_wavenumbers_cm⁻¹": [887, 594, 456, 346, 283, 168], "formation_energy_eV": {"r²SCAN": 2.95, "HSE06": 3.32, "DD-PBE0": 4.14, "HISS": 4.26, "HSE06, relaxed": 3.34}, "of_which_the_images'_correction_in_r²SCAN_eV": 0.45}, {"charge": "+1", "starting_structures": "11, of which 1 trapped their charge on other atoms", "atoms_with_at_least_0.1_of_the_hole's_spin": [{"atom": "O", "its_metals_(and_how_many_O_each_has)": "Ga at 1.93 Å (5 O), In at 2.19 Å (5 O)", "Bader_charge_e": -0.86, "spin": 0.67}, {"atom": "O", "its_metals_(and_how_many_O_each_has)": "Ga at 1.83 Å (4 O), In at 2.08 Å (6 O), In at 2.31 Å (6 O)", "Bader_charge_e": -1.19, "spin": 0.19, "from_the_first_Å": 2.43}], "from_the_chosen_site_Å": 2.68, "film's_change": {"furthest_move": "Ga by 0.76 Å", "move_over_0.5_Å": "1 Ga", "bonds_broken": "1 Ga–O", "bonds_made": "1 Ga–O"}, "atoms_within_3.5_Å_xyz": "O 0.00 0.00 0.00; Ga 0.78 -0.94 1.49; In -0.37 -1.78 -1.21; O 1.96 1.39 0.39; O 0.03 -2.52 0.80; Ga -1.93 0.87 1.61; O -0.97 -0.45 2.49; Ga 2.11 1.23 -1.43; O 2.53 -1.21 0.70; O -2.90 -0.01 0.32; O -1.12 2.46 1.17; O 1.76 -0.27 -2.49; O -0.73 -1.06 -3.13; In 1.01 3.01 1.28", "formation_energy_eV": {"r²SCAN": 1.63, "HSE06": 2.01, "DD-PBE0": 2.42, "HISS": 2.48, "HSE06, relaxed": 2.01}, "of_which_the_images'_correction_in_r²SCAN_eV": 0.11, "the_hole_as_it_relaxed_in_HSE06_directly,_with_that_method's_lengths_and_spins": {"atoms_with_at_least_0.1_of_the_hole's_spin": [{"atom": "O", "its_metals_(and_how_many_O_each_has)": "Ga at 1.96 Å (5 O), In at 2.19 Å (5 O)", "spin": 0.81}], "from_the_chosen_site_Å": 2.76, "from_the_other_charges'_forms_Å": {"+2": 1.2}, "film's_change": {"furthest_move": "Ga by 0.81 Å", "move_over_0.5_Å": "1 Ga", "bonds_broken": "1 Ga–O", "bonds_made": "1 Ga–O"}, "formation_energy_eV": {"HSE06, relaxed": 2.01}}}], "between_the_charges'_forms_in_r²SCAN_Å": {"+2 and +1": 1.1}, "levels_from_the_conduction_edge_eV": {"(+2/0)": {"r²SCAN": -1.47, "HSE06": -1.66, "DD-PBE0": -2.07, "HISS": -2.13, "HSE06, relaxed": -1.67}, "(+2/+1)": {"r²SCAN": -1.32, "HSE06": -1.31, "DD-PBE0": -1.73, "HISS": -1.78, "HSE06, relaxed": -1.34}, "(+1/0)": {"r²SCAN": -1.63, "HSE06": -2.01, "DD-PBE0": -2.42, "HISS": -2.48, "HSE06, relaxed": -2.01}}, "those_levels_over_the_valence_edge_eV": {"(+2/0)": {"r²SCAN": 0.27, "HSE06": 1.11, "DD-PBE0": 1.64, "HISS": 1.59, "HSE06, relaxed": 1.15}, "(+2/+1)": {"r²SCAN": 0.42, "HSE06": 1.46, "DD-PBE0": 1.98, "HISS": 1.94, "HSE06, relaxed": 1.49}, "(+1/0)": {"r²SCAN": 0.11, "HSE06": 0.77, "DD-PBE0": 1.29, "HISS": 1.24, "HSE06, relaxed": 0.82}}, "correlation_energy_U,_the_second_electron's_level_less_the_first's_eV": {"r²SCAN": -0.31, "HSE06": -0.7, "DD-PBE0": -0.69, "HISS": -0.71, "HSE06, relaxed": -0.67}, "note_on_the_runs": "A run of rough relaxations has up to four, with the time of all and the steps of the longest.", "run_times": ["rough r²SCAN relaxations of a search, in our DFT code, 31 runs (180 atoms): 126 to 2,360 s each on 4 vCPUs (AMD EPYC, Intel Xeon).", "relaxations with a learned potential, and not DFT (180 atoms): 6 s on one shared H100.", "r²SCAN relaxation and single point, in our DFT code, 3 runs (180 atoms): 225 to 672 s each on 8 vCPUs (AMD EPYC, Intel Xeon).", "single points in HSE06, DD-PBE0, HISS, with the search for lower states, in our DFT code, 2 runs (180 atoms): 104 to 128 s each on one H100.", "HSE06 relaxation and single point, in our DFT code, 3 runs (180 atoms): 22 to 66 s each on one H100.", "r²SCAN force constants by finite differences, in our DFT code, 2 runs (180 atoms): 194 to 381 s each on 8 vCPUs (AMD EPYC).", "r²SCAN relaxation and single point, in our DFT code (180 atoms): 15 s on one H200.", "rough r²SCAN relaxations of a search, in our DFT code (180 atoms): 55 s on 8 vCPUs (AMD EPYC).", "single points in HSE06, DD-PBE0, HISS, with the search for lower states, in our DFT code (180 atoms): 53 s on one H200.", "HSE06 relaxation and single point, in our DFT code (180 atoms): 26 s on one H200.", "single points in r²SCAN, HSE06, DD-PBE0, HISS, with the search for lower states, in our DFT code (180 atoms): 165 s on one H100.", "single points in HSE06, with the search for lower states, in our DFT code (180 atoms): 39 s on one H200."]}